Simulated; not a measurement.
{"formula": "Tl2NpO4", "space_group": "I4/mmm", "property": "lattice thermal conductivity", "of": {"temperature_K": 300}, "method": {"name": "harmonic phonons by finite displacements in r²SCAN", "program": "Our DFT code for the forces and phonopy 4.13 for the interpolation, with our own scripts for the force constants and sums", "known_error": "In our tests of r²SCAN, 11 of 136 crystals with a measured structure had an imaginary mode, and in 7 crystals whose lowest mode was at 20i to 73i cm⁻¹, VASP's lay within 9 cm⁻¹ of it."}, "notes": ["Its magnetic state has less symmetry than its space group, as has any distortion that comes with it, which can split modes, and where it makes two kinds of one named point, the softer is listed.", "Wavevectors q are in the reciprocal axes of the conventional cell.", "The vibrations are calculated without spin–orbit coupling, which can shift them with such heavy atoms.", "We haven't tested the vibrations of any compound of Np, Pu, Am or Cm against measurement.", "The remaining notes are on the crystal's structure and ground state.", "A partly filled 5f shell has several states in r²SCAN, and a calculation can end in one that is up to 0.1 eV per atom above the lowest, with another gap and another ranking of the magnetic orders.", "The ground state's moments on neptunium are the spins alone, without the orbital moments that spin–orbit coupling brings. The real moments on neptunium, and their order, may be quite different, or they may vanish.", "r²SCAN puts the filled 5f levels of neptunium too high and the empty ones too low, so the real gap may be much wider than r²SCAN's, as it was by 1.5 to 2 eV in our tests of three dioxides.", "With spin–orbit coupling a gap in r²SCAN is usually too narrow, so it needn't be nearer the real one than the gap without.", "r²SCAN can choose the wrong magnetic order, or give one to a crystal that really has none."], "values": {"conductivity_W_per_m_K": null}, "structure": {"cell": {"a": 4.329, "c": 13.913}, "sites": [["Tl", "4e", 0, 0, 0.3492], ["Np", "2a", 0, 0, 0], ["O", "4c", 0, 0.5, 0], ["O", "4e", 0, 0, 0.1358]], "relaxed_in": "r²SCAN", "starting_structure": "a calculated one from the Alexandria database"}, "ground_state": {"method": "r²SCAN", "program": "our DFT code", "energy_above_hull_meV_per_atom": 0, "magnetic_order": "antiferromagnetic"}, "notes_on_the_results": {"notes": ["No conductivity was calculated, since the Boltzmann equation needs every phonon to be real.", "There are imaginary modes at 4 of the 5 wavevectors that were calculated. The lowest calculated mode is 92i cm⁻¹ at q = (1/2, 1/2, 0). It has 100% of its kinetic energy on O, and moves the atoms mostly perpendicular to c. O moves furthest. So the crystal would distort at 0 K, unless zero-point motion prevents it. Heat can make such a structure stable, which harmonic phonons can't show."]}, "run_times": {"this_property": ["Our DFT code, r²SCAN single point, 36 runs (spin-polarised): from 76 s to 4.1 min (both of those: 28 atoms, 64 k-points) on 16 vCPUs (Intel Xeon), summing to 84 min.", "Our DFT code, PBEsol+U single point, 4 runs (14 atoms, spin-polarised): from 11 s (3×3×3 k-mesh, light settings) to 29 s (36 k-points) on 4 vCPUs (Intel Xeon), summing to 69 s.", "Our DFT code, PBEsol+U search for the lowest filling of the orbitals, 2 runs (14 atoms, 3×3×3 k-mesh, spin-polarised, light settings): 11 to 13 s each on 4 vCPUs (Intel Xeon).", "Our DFT code, PBEsol+U relaxation (14 atoms, 36 k-points, spin-polarised, 8 steps): 2.2 min on 4 vCPUs (Intel Xeon).", "Our DFT code, PBEsol+U relaxation (14 atoms, 144 k-points, spin-polarised, 2 steps): 30 s on 16 vCPUs (Intel Xeon).", "Our DFT code, PBEsol+U single point with band energies (14 atoms, 144 k-points, bands at 63 k-points, spin-polarised): 22 s on 16 vCPUs (Intel Xeon).", "Our DFT code, PBEsol+U single point with band energies (14 atoms, 144 k-points, bands at 8 k-points, spin-polarised): 55 s on 4 vCPUs (Intel Xeon).", "Our DFT code, PBEsol+U DFPT permittivity and Born charges with their ground state (14 atoms, 72 k-points, 768-point k-mesh for the field's response in a reduced basis, spin-polarised): 6.0 min on 16 vCPUs (Intel Xeon).", "phonopy, phonon spectrum and thermal properties from given force constants (7 atoms): 3 s on 4 vCPUs (AMD EPYC).", "phonopy, phonon density of states from given force constants (7 atoms): 3 s on 4 vCPUs (AMD EPYC).", "Together these used 24 vCPU-hours."]}}